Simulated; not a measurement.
{"formula": "Fe2Ni8B", "space_group": "Immm", "property": "relaxed structure and formation energy", "method": {"name": "r²SCAN", "program": "dft", "known_error": "On magnetic metals in our tests, it missed measured formation enthalpies by 0.08 eV per atom and volumes by 2% on average. Its competing phases and elements may have used any of our builds. Put on one zero, their energies agreed within 0.13 meV per atom in nine of ten, but about one magnetic run in fifty ended in another state."}, "notes": ["A learned potential took the relaxation's first steps, and DFT finished it. No distortion of lower symmetry was looked for, except any that an order of spins or orbitals brings, so the crystal may be unstable against one.", "The hull is built from a list of measured and predicted phases of these elements, in the same method. Most of those were relaxed by a learned potential and then loosely by DFT, which in a few left the potential's cell as it was.", "In our tests the cohesive energies of 22 transition metals missed by 0.4 eV per atom on average, and a compound carries its elements' errors in proportion.", "The states at the Fermi level are averaged over about 0.1 eV.", "A label such as Ni1 counts that element's sites, in the structure's order.", "Our list of phases has no other structure of this formula, so none was compared.", "r²SCAN puts the magnetic metals Cr, Fe and Co too low in energy beside many of their compounds, so one that has been made can seem unstable, most of all where that element is among its competing phases. In our tests, the formation energies of CoSb, Co₂P, Zr₂Co, HfCo₂, FeGe, FeSi and Cr₃Si lay about 0.1 to 0.2 eV per atom above measured ones, but those of Pt's alloys with Cr or Fe (CrPt₃, FePt, FePt₃ and Fe₃Pt) lay about as far below.", "r²SCAN can give a metal moments that are too large, or that the real one lacks, and can choose the wrong order."], "structure": {"cell": {"a": 3.983, "b": 4.977, "c": 11.638}, "sites": [["Fe", "4i", 0, 0, 0.1877], ["Ni", "4g", 0, 0.2513, 0], ["Ni", "4j", 0.5, 0, 0.3152], ["Ni", "8l", 0, 0.2523, 0.3729], ["B", "2c", 0.5, 0.5, 0]], "relaxed_in": "r²SCAN", "before_relaxation": {"source": "a calculated one from the Alexandria database", "space_group": "Immm", "cell": {"a": 4.017, "b": 5.021, "c": 11.711}, "sites": [["Fe", "4i", 0, 0, 0.1881], ["Ni", "4g", 0, 0.2517, 0], ["Ni", "4j", 0.5, 0, 0.314], ["Ni", "8l", 0, 0.2542, 0.3736], ["B", "2c", 0.5, 0.5, 0]]}}, "values": {"formation_energy_eV_per_atom": -0.053, "energy_above_hull_meV_per_atom": 122, "cohesive_energy_eV_per_atom": 4.85, "band_gap_eV": 0.0, "states_at_fermi_level_per_eV_per_atom": 0.63, "unenhanced_sommerfeld_coefficient_mJ_per_K2_per_mol_of_atoms": 1.49, "density_g_per_cm3": 8.52, "volume_Å3_per_atom": 10.49, "magnetic_order": "ferromagnetic", "kind_of_order_is_decided_in_this_method": true, "net_moment_μB_per_formula_unit": 9.9, "dimensions_of_bonding": 3, "is_polar": false, "nearest_neighbours_Å": {"Ni–B": 1.94, "Fe–Ni": 2.45, "Ni–Ni": 2.45}, "neighbours": {"Fe": "12 Ni at 2.45 to 2.52 Å [anticuboctahedron]", "Ni1": "2 B at 2.34 Å, 8 Ni (7 at 2.48 and 1 at 2.50 Å) and 2 Fe at 2.52 Å", "Ni2": "8 Ni (4 at 2.45, 2 at 2.48 and 2 at 2.51 Å) and 4 Fe (2 at 2.48 and 2 at 2.49 Å) [anticuboctahedron]", "Ni3": "1 B at 1.94 Å, 3 Fe (2 at 2.45 and 1 at 2.49 Å) and 7 Ni at 2.45 to 2.51 Å", "B": "8 Ni (4 at 1.94 and 4 at 2.34 Å) [distorted BNi₈ cube]"}, "shortest_distances_of_other_pairs_Å": {"Fe–Fe": 3.5}, "lowest_mixture_of_other_formulas": [{"formula": "FeNi3", "space_group": "Pm-3m", "share_of_atoms": 0.571, "formation_energy_eV_per_atom": -0.13, "structure_is_from": "the Materials Project"}, {"formula": "Fe3Ni20B6", "space_group": "Fm-3m", "share_of_atoms": 0.377, "formation_energy_eV_per_atom": -0.235, "structure_is_from": "the Materials Project"}, {"formula": "Ni3B", "space_group": "Pnma", "share_of_atoms": 0.052, "formation_energy_eV_per_atom": -0.241, "structure_is_from": "the Materials Project"}], "energy_above_that_mixture_meV_per_atom": 122}, "notes_on_the_results": {"notes": ["The formation energy is relative to ferromagnetic bcc Fe, ferromagnetic fcc Ni and α-rhombohedral B."]}, "run_times": {"relaxation_and_ground_state": ["The learned potential PET-OMat, first guess at the structure, which DFT may not use (11 atoms): 7 s on 4 vCPUs (AMD EPYC).", "r²SCAN single point, 2 runs (11 atoms): 16 s (432 k-points, light settings) and 23 s (72 k-points, spin-polarised) on 4 vCPUs (Intel Xeon).", "r²SCAN single point, 16 runs (spin-polarised): from 8 s (22 atoms, 240 k-points, light settings) to 2.0 min (44 atoms, 120 k-points, light settings) on 16 vCPUs, summing to 8.9 min.", "r²SCAN relaxation, 4 runs (spin-polarised): from 15 s (11 atoms, 960 k-points, 5 steps) to 58 s (22 atoms, 200 k-points, 6 steps) on 16 vCPUs, summing to 1.9 min.", "r²SCAN single point with band energies (11 atoms, 960 k-points, bands at 306 k-points, spin-polarised): 45 s on 16 vCPUs (Intel Xeon).", "Together these used 3.1 vCPU-hours."]}}